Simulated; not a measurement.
{"step": "IrF2* + H* → IrF* + HF*", "face": "Ir(111)", "about": "Part of a network of reactions for the thermal atomic layer deposition of Ir on itself. The slab was cut from the crystal at rev-vdW-DF2's lattice (a = 3.859 Å), and is 11.1 Å thick, with its lowest 67% of atoms held. In rev-vdW-DF2's tests of this slab with Cl, CO and an adatom, a finer k-mesh than the energies' moved an energy of adsorption by up to 0.02 eV (1.0%), a wider cell (where the site was the same) by 0.05 eV (2.3%), and more held layers by 0.06 eV (2.9%), where the percentages are of those energies' mean size.", "method": "Plane-wave PAW DFT in our DFT code. rev-vdW-DF2 made the structures and vibrations, from starts that learned potentials proposed, and r²SCAN+rVV10, optB88-vdW and RPBE are single points on those structures. optB88-vdW is close kin to rev-vdW-DF2, so their agreement shows little, and RPBE has no dispersion, so it binds large fragments too weakly. A star marks what is adsorbed. Each fragment is alone in its cell on a clean face, where a film that grows is crowded and rough. Energies are electronic, with no zero-point energy unless they say so. The slab is Ir96, with its lowest 64 atoms held, in a cell of 1.03 nm² by 27.5 Å, with a dipole correction. Its k-mesh is 2×2 shifted for structures and 3×3 shifted for energies, which are extrapolated from a Gaussian smearing of 0.2 eV. Each energy had a search for lower electronic states. rev-vdW-DF2's also tested for a magnet, and the other methods have spin only where it found one. Wavenumbers are with the slab held still, so by the reduced mass the stretch of a bond to one of its atoms is too low, by up to about half where that atom is much the lighter. Reactants and products are each at their lowest found, and apart, from runs that aren't among those timed here. Atoms count as bonded within 1.22 times the sum of their covalent radii plus 0.1 Å, and hollows of different stacking aren't told apart.", "search": "The learned potential PET-MAD began 18 scans and 40 guesses with the bonds half made, and refined the lowest, which it also tried at 24 other places. DFT tried 2 of the lowest paths, and a lower one may exist. Moves between sites and conformers are taken to be faster than the step. One calculator jumped between all these structures, which is the likely cause of any warning on its trajectory's energy.", "known_errors": ["Against 15 barriers of small molecules on Ru, Rh, Ir and NiAl, derived from measurements (three are those of functionals that match molecular beams, one of them RPBE), the mean absolute error was 0.41 eV (46% of the mean size) in rev-vdW-DF2, 0.50 (55%) in r²SCAN+rVV10, 0.35 (39%) in optB88-vdW and 0.16 (18%) in RPBE. On average rev-vdW-DF2 put the 7 from the gas 0.56 eV (77%) too low, the 5 splittings on the surface 0.29 eV (31%) too low and the 3 recombinations 0.28 eV (22%) too high. In rev-vdW-DF2, 29 differences between them of over 0.2 eV (0.87 on average) were 58% off, and 86% had the right sign. So rev-vdW-DF2 missed our pass mark (0.2 eV and 25%, with differences under 50% off and 85% right in sign). RPBE met it. Trends between faces are barely tested. No measured case had a halogen, a precursor or a large ligand, or was on Mo or a silicide.", "In all 26 whole reactions that were checked against tabulated enthalpies (of metal halides, carbonyls and RuO₄), all four methods put the way from the gaseous precursor to the film too far uphill, by a mean 1.6 to 1.9 eV a molecule (47% to 57% of the mean size). Their spread doesn't show this error, and how it's shared among the steps is unknown.", "A random 162 steps were searched again on PET-MAD alone, about three times as hard and from another seed. In rev-vdW-DF2 its top was over 0.1 eV lower (about 14% of a typical barrier) in 24, and that much higher in 11. Only 10 of the lower ones were converged saddles that lead to the products, and those were at most 0.5 eV lower.", "As a test of the program alone, VASP made r²SCAN+rVV10 single points on the same structures for 1099 steps of smaller fragments without spin. Its barriers differed from our DFT code's by a mean 0.004 eV (0.6% of their mean size), and by at most 0.03."], "outcome": "The top is a saddle that was converged on DFT's forces, with a negative curvature along its mode. DFT relaxations from its two sides gave the structures before and after it. Those could stop at 0.05 eV/Å, so either may be a shelf and no true minimum.", "top_above_the_reactants_eV": {"rev-vdW-DF2": 0.29, "r²SCAN+rVV10": 0.38, "optB88-vdW": 0.32, "RPBE": 0.4, "range": "0.11 eV, 32% of their mean size (0.09 eV without RPBE)"}, "reaction_energy_eV": {"rev-vdW-DF2": -0.24, "r²SCAN+rVV10": -0.14, "optB88-vdW": -0.22, "RPBE": -0.41, "range": "0.27 eV, 107% of their mean size (0.10 eV without RPBE)", "signs": "agree"}, "rates": {"about": "By transition-state theory, at kT/h over the highest in free energy of the top and the two sides, with no tunnelling, diffusion or count of equivalent paths. Where two fragments meet, a constant is per site, and is to be multiplied by both coverages. The adsorbate's atoms vibrate harmonically on a rigid slab, with imaginary modes and those under 50 cm⁻¹ raised to that, which understates the entropy of what is loosely bound.", "°C": [200, 300, 400], "forward": {"rev-vdW-DF2_zero_point_change_to_the_top_eV": -0.06, "rev-vdW-DF2_prefactor_over_the_top_at_300_°C_per_s": "1.1e+12", "log10_rate_constant_per_s": {"rev-vdW-DF2": [9.6, 10.0, 10.3], "r²SCAN+rVV10": [8.6, 9.3, 9.7], "optB88-vdW": [9.3, 9.8, 10.1], "RPBE": [8.4, 9.1, 9.5], "range": [1.2, 0.9, 0.8], "range_without_RPBE": [1.0, 0.7, 0.6]}}, "backward": {"rev-vdW-DF2_zero_point_change_to_the_top_eV": -0.1, "rev-vdW-DF2_prefactor_over_the_top_at_300_°C_per_s": "5.8e+10", "log10_rate_constant_per_s": {"rev-vdW-DF2": [6.1, 6.9, 7.4], "r²SCAN+rVV10": [6.3, 7.0, 7.5], "optB88-vdW": [6.1, 6.9, 7.4], "RPBE": [3.3, 4.5, 5.4], "range": [3.0, 2.5, 2.1], "range_without_RPBE": [0.2, 0.1, 0.1]}}}, "in_rev-vdW-DF2": {"apart": {"IrF2*": "Ir to 3 Ir", "H*": "H to 1 Ir", "IrF*": "Ir to 3 Ir", "HF*": "no bond to the slab"}, "along_the_path": {"before": {"eV_against_the_top_on_the_structures_mesh": -0.21, "parting_Ir1–F3_Å": 1.93, "forming_F3–H4_Å": 2.63, "bonded": "Ir to 3 Ir; H to 1 Ir"}, "top": {"eV_against_the_top_on_the_structures_mesh": 0.0, "parting_Ir1–F3_Å": 2.1, "forming_F3–H4_Å": 1.42, "bonded": "Ir to 3 Ir; H to 1 Ir"}, "after": {"eV_against_the_top_on_the_structures_mesh": -0.54, "parting_Ir1–F3_Å": 2.72, "forming_F3–H4_Å": 0.95, "bonded": "Ir to 3 Ir"}}, "at_the_top": {"bonds_to_the_slab_Å": {"Ir1–Ir(s)": [2.45, 2.46, 2.46], "H4–Ir(s)": [1.72]}, "own_bonds_Å": {"Ir1–F2": 1.89, "Ir1–F3": 2.1}, "bader_charge_e": -0.15, "bader_charges_e": {"Ir1": 0.71, "F2": -0.52, "F3": -0.58, "H4": 0.24}, "work_function_eV": {"clean": 5.75, "with_it": 6.58}, "d_band_centre_of_the_bonded_atoms_when_clean_eV": -2.13, "largest_move_of_a_slab_atom_Å": 0.17, "wavenumbers_cm-1": "491i 57 86 89 134 144 180 350 537 589 602 1054", "structure_Å": "Ir1 0.00 0.00 1.86; F2 0.61 -0.37 3.61; F3 -1.59 0.93 2.86; H4 -2.31 1.34 1.72; Ir(s) -1.44 -0.83 0.06; Ir(s) 1.49 -0.86 0.10; Ir(s) 0.00 1.67 0.06; Ir(s) -2.75 1.59 0.07"}}, "run_times": ["a search for a fragment's poses with the learned potential PET-MAD (99 atoms): 236 s on 16 vCPUs (AMD EPYC).", "a search for a step's saddles with the learned potential PET-MAD (100 atoms): 1,374 s on 16 vCPUs (AMD EPYC).", "rev-vdW-DF2 search for a saddle and its ends in our DFT code, with the learned potential PET-MAD choosing the steps (100 atoms): 759 s on 16 vCPUs (AMD EPYC).", "rev-vdW-DF2 relaxation of a slab in our DFT code (96 atoms): 58 s on 16 vCPUs (AMD EPYC).", "rev-vdW-DF2 single point on a slab in our DFT code, with a search for lower electronic states, 3 runs (96 to 100 atoms): 30 to 457 s each on 16 vCPUs (AMD EPYC).", "r²SCAN+rVV10 single point on a slab in our DFT code, with a search for lower electronic states, 2 runs (96 to 100 atoms): 206 to 220 s each on 16 vCPUs (AMD EPYC).", "optB88-vdW single point on a slab in our DFT code, with a search for lower electronic states, 2 runs (96 to 100 atoms): 52 to 68 s each on 16 vCPUs (AMD EPYC).", "RPBE single point on a slab in our DFT code, with a search for lower electronic states, 2 runs (96 to 100 atoms): 39 to 58 s each on 16 vCPUs (AMD EPYC).", "rev-vdW-DF2 force constants of an adsorbate by finite differences in our DFT code (100 atoms): 455 s on 16 vCPUs (AMD EPYC)."]}